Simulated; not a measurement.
{"material": "amorphous Sn₆₃Zn₁₉Si₁₀Ga₈ oxide", "family": "amorphous oxide semiconductors", "design": {"base": "Sn", "second": "Si", "second_percent": 10, "third": "Ga", "third_percent": 8, "fourth": "Zn", "fourth_percent": 19}, "nominal_atomic_percent": {"Ga": 2.89, "O": 63.9, "Si": 3.61, "Sn": 22.74, "Zn": 6.86}, "method": "One cell of this glass, which learned potentials quenched from the melt and DFT then relaxed. One cell's values scatter about the glass's. Springs kept the hot anions from pairing. So fast a quench leaves more disorder than a real glass has, and the composition may really crystallise or unmix. VASP then calculated the cells in r²SCAN+rVV10 at one k-point, without spin. A cell counts as relaxed if no force is over 0.15 eV/Å. A learned potential proposes how the ions follow a strain or a field, and directions in which it slides are pinned. That can leave one cell's modulus a fifth too high. The moduli are Voigt's averages, an upper bound. Neighbours are counted within 1.32 times the cation's usual distance to its three nearest anions, and their means are over the cations. The mean bond length averages each kind of bond's median. The formation energy is from the elements' crystals and molecules, whose runs had their own cutoff and k-meshes, with no correction. The electrons' responses are plain r²SCAN's. ε∞ is from our DFT code, by perturbation theory on a 3×3×3 mesh, with the cells as VASP had relaxed them. The ions' part of κ is VASP's, with Born charges from a finite field at one k-point. The spectrum is VASP's, of independent electrons on a 3×3×3 mesh, with the empty bands raised by HSE06's shift. Tauc's line is fitted where α is 30,000 to 200,000 per cm, and no gap is given where it ends well below the cells' lowest transitions. The index is at 633 nm, from our DFT code's ε∞, with that spectrum's dispersion.", "check_against_measurements": {"summary": "Against measurements on dense films and bulk glasses of oxides and oxynitrides, this method's mean error, and its root-mean-square error in a change, were: density 1% low and 5% (45 cases); Young's modulus 18% low and 21% (29 cases); index 1% high and 3% (34 cases); dielectric constant κ 3% low and 37% (76 cases); Tauc gap 13% low and 23% (31 cases, and 1 with no value). Over amorphous materials of all sorts, they were 1% high and 2% for 50 bond lengths, and 1% high and 13% for 53 coordination numbers. No formation energy or thermal conductivity was compared. Those cases had ε∞ from VASP's finite field at one k-point, so the index and κ with our DFT code's ε∞ haven't been compared with measurements.", "properties": {"density": {"bar": "met", "least_change_taken_as_resolved": "12%"}, "Young's modulus": {"bar": "missed, with an error in a change of 21% (23% among films), against a bar of 11% and 64% for predicting no change", "least_change_taken_as_resolved": "26%"}, "refractive index": {"bar": "missed, with an error in a change of 4.1% among films, against a bar of 3.5% and 19% for predicting no change", "least_change_taken_as_resolved": "7%"}, "dielectric constant κ": {"bar": "missed, with an error in a change of 37% (45% among films), against a bar of 15% and 90% for predicting no change", "least_change_taken_as_resolved": "57%"}, "mean bond length": {"bar": "missed, with an error in a change of 2.7% among films, against a bar of 2% and 22% for predicting no change", "least_change_taken_as_resolved": "4%"}, "mean coordination number": {"bar": "missed, with an error in a change of 13% (15% among films), against a bar of 10% and 69% for predicting no change", "least_change_taken_as_resolved": "17%"}}}, "atoms_in_the_cell": {"Ga": 4, "O": 65, "Si": 3, "Sn": 23, "Zn": 7}, "density_g_per_cm3": 5.952, "youngs_modulus_gpa": 116.566, "mean_coordination": 5.27, "mean_bond_length_angstrom": 2.015, "formation_energy_ev_per_atom": -1.844, "static_dielectric_constant": 12.201, "refractive_index": 2.037, "tauc_gap_ev": 2.536, "bulk_modulus_gpa": 102.084, "shear_modulus_gpa": 44.502, "electronic_dielectric_constant": 3.97, "hse06_gap_between_levels_at_gamma_ev": 2.366, "failures": [], "structure_from_the_learned_potential": {"cubic_cell_side_angstrom": 10.86, "positions_angstrom": {"Ga": [[3.993, 1.908, 0.543], [10.832, 6.598, 1.855], [1.1, 3.375, 4.273], [3.183, 5.133, 2.296]], "O": [[7.63, 0.233, 4.758], [2.954, 0.37, 0.031], [4.903, 4.504, 2.096], [4.797, 3.66, 6.488], [9.193, 6.94, 2.937], [2.972, 8.749, 1.769], [0.443, 1.836, 5.229], [1.964, 3.843, 6.098], [10.618, 5.347, 7.363], [5.954, 9.139, 1.356], [8.224, 7.434, 0.579], [3.432, 6.264, 0.546], [1.348, 5.276, 2.04], [8.382, 2.567, 6.129], [7.54, 8.505, 4.348], [8.211, 0.84, 9.752], [4.222, 10.671, 7.648], [0.462, 10.761, 9.261], [8.967, 9.054, 8.536], [2.123, 6.128, 8.862], [10.098, 7.19, 5.641], [1.622, 10.672, 7.007], [0.033, 2.632, 7.821], [5.245, 9.957, 4.623], [0.604, 7.92, 7.969], [1.778, 6.361, 5.909], [0.45, 7.306, 0.159], [9.344, 0.469, 7.378], [4.572, 4.192, 9.223], [0.867, 2.528, 2.657], [9.254, 1.762, 3.445], [8.974, 6.024, 9.459], [10.392, 1.96, 0.387], [6.832, 7.037, 7.736], [6.98, 4.105, 7.902], [2.96, 3.882, 3.822], [10.773, 4.837, 4.658], [8.943, 3.253, 9.208], [7.012, 3.751, 0.229], [2.795, 1.925, 8.505], [3.381, 1.516, 5.602], [6.838, 9.517, 6.689], [7.746, 0.748, 1.5], [9.121, 9.561, 2.568], [0.859, 4.44, 10.111], [5.64, 5.198, 4.589], [5.519, 1.491, 10.543], [8.166, 5.02, 5.759], [3.876, 1.243, 2.29], [0.556, 10.507, 1.762], [9.847, 4.987, 1.25], [3.056, 8.498, 5.809], [6.04, 2.494, 4.176], [6.024, 6.84, 2.452], [3.442, 6.396, 3.756], [4.151, 6.243, 7.065], [0.688, 7.8, 3.242], [6.423, 1.495, 7.911], [2.899, 8.729, 9.209], [6.215, 6.393, 10.252], [7.516, 4.793, 2.652], [2.819, 3.345, 0.635], [6.586, 9.469, 9.605], [2.505, 10.148, 3.971], [10.248, 9.938, 5.454]], "Si": [[6.773, 9.761, 5.125], [5.988, 5.291, 2.98], [0.21, 5.936, 5.862]], "Sn": [[7.489, 8.296, 2.287], [5.671, 5.605, 8.333], [0.526, 3.621, 1.083], [1.664, 2.01, 6.822], [3.628, 10.408, 5.739], [2.919, 4.76, 10.078], [9.43, 1.033, 5.324], [2.577, 8.144, 3.751], [10.08, 1.536, 9.288], [9.812, 8.475, 4.165], [9.089, 4.027, 7.372], [7.459, 10.589, 8.175], [6.972, 2.583, 9.542], [6.636, 3.667, 5.674], [8.008, 5.371, 0.525], [7.658, 7.746, 9.395], [2.458, 10.719, 1.991], [2.624, 10.745, 8.95], [10.63, 9.693, 7.548], [9.724, 0.617, 1.874], [3.563, 5.023, 5.485], [0.102, 6.262, 9.298], [2.605, 7.532, 7.51]], "Zn": [[8.892, 5.272, 3.979], [5.081, 7.423, 0.774], [7.227, 1.508, 3.144], [4.561, 1.918, 7.511], [6.485, 10.689, 0.323], [4.144, 2.29, 3.9], [2.305, 7.92, 0.098]]}}, "structure_relaxed_by_dft": {"cubic_cell_side_angstrom": 10.86, "positions_angstrom": {"Ga": [[4.032, 1.924, 0.592], [0.042, 6.564, 1.9], [1.121, 3.365, 4.273], [3.225, 5.163, 2.317]], "O": [[7.639, 0.18, 4.795], [3.007, 0.379, 0.042], [4.905, 4.423, 2.075], [4.788, 3.675, 6.427], [9.203, 6.919, 2.885], [3.015, 8.74, 1.773], [0.435, 1.839, 5.254], [1.959, 3.853, 6.117], [10.609, 5.338, 7.363], [5.962, 9.218, 1.44], [8.022, 7.338, 0.526], [3.383, 6.235, 0.599], [1.375, 5.225, 2.115], [8.374, 2.53, 6.179], [7.533, 8.464, 4.35], [8.188, 0.887, 9.758], [4.205, 10.656, 7.678], [0.442, 10.769, 9.29], [8.947, 9.055, 8.591], [2.149, 6.13, 8.859], [10.085, 7.173, 5.63], [1.586, 10.678, 7.034], [10.858, 2.645, 7.843], [5.233, 9.921, 4.678], [0.591, 7.903, 7.975], [1.777, 6.361, 5.93], [0.446, 7.269, 0.189], [9.334, 0.456, 7.404], [4.523, 4.159, 9.1], [0.923, 2.448, 2.666], [9.281, 1.72, 3.484], [9.023, 5.994, 9.523], [10.432, 1.955, 0.396], [7.104, 6.814, 7.675], [6.957, 4.074, 7.829], [2.98, 3.887, 3.836], [10.797, 4.833, 4.639], [8.921, 3.286, 9.264], [6.757, 4.25, 10.674], [2.764, 1.932, 8.529], [3.369, 1.522, 5.63], [6.854, 9.468, 6.731], [7.814, 0.815, 1.49], [9.117, 9.538, 2.554], [0.893, 4.442, 10.123], [5.699, 5.165, 4.52], [5.616, 1.597, 10.667], [8.212, 4.97, 5.689], [3.901, 1.238, 2.327], [0.584, 10.461, 1.738], [9.936, 4.88, 1.343], [3.006, 8.524, 5.826], [6.063, 2.443, 4.188], [6.016, 6.794, 2.384], [3.474, 6.416, 3.785], [4.189, 6.301, 7.025], [0.706, 7.79, 3.277], [6.364, 1.5, 7.942], [2.847, 8.744, 9.23], [5.728, 6.845, 9.939], [7.544, 4.722, 2.551], [2.819, 3.326, 0.617], [6.569, 9.531, 9.618], [2.507, 10.166, 3.974], [10.235, 9.911, 5.471]], "Si": [[6.769, 9.709, 5.158], [6.015, 5.24, 2.908], [0.21, 5.924, 5.86]], "Sn": [[7.472, 8.26, 2.281], [5.666, 5.63, 8.305], [0.653, 3.563, 1.084], [1.636, 2.027, 6.847], [3.613, 10.42, 5.77], [2.962, 4.772, 10.08], [9.435, 1.014, 5.364], [2.594, 8.161, 3.772], [10.061, 1.547, 9.307], [9.795, 8.458, 4.165], [9.056, 4.046, 7.387], [7.437, 10.622, 8.187], [6.943, 2.649, 9.525], [6.651, 3.661, 5.65], [8.2, 5.294, 0.535], [7.556, 7.755, 9.355], [2.484, 10.722, 1.995], [2.599, 10.758, 8.968], [10.604, 9.674, 7.582], [9.776, 0.609, 1.896], [3.555, 5.04, 5.49], [0.125, 6.254, 9.294], [2.609, 7.545, 7.527]], "Zn": [[8.921, 5.222, 3.919], [5.017, 7.545, 0.761], [7.248, 1.428, 3.183], [4.523, 1.975, 7.508], [6.543, 10.724, 0.351], [4.163, 2.298, 3.931], [2.286, 7.925, 0.106]]}}, "run_times": ["r²SCAN response to a field in our DFT code, 4 runs (100 to 102 atoms): 28 to 46 s each on one H100."]}